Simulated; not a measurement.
{"formula": "Sr2Mn2O5", "space_group": "Cmmm", "property": "magnetocrystalline anisotropy and orbital moments", "method": {"name": "r²SCAN with spin–orbit coupling, in the projected form, by second variation", "program": "dft", "known_error": "Our tests hardly cover such a crystal, and so don't give its error. r²SCAN has no unique form for spins that can tilt. On 60 random magnets with small cells, in the DFT code but with older PAW data and coarser k-meshes, the spin–orbit part in its multicollinear form, which we trust less, differed from the projected form's by a median of 21%, and had the other sign for 6. In the projected form, second variation came within 10% of self-consistent runs for 56 of the 58 of those that had both."}, "notes": ["These values belong to the calculated collinear order, which may well not be the real one, and another order would have others.", "The anisotropy is for 0 K, and includes the dipolar energy. We haven't tested the orbital moments against measurements.", "The remaining notes are on the crystal's structure and ground state.", "In our tests on oxides, the gap in r²SCAN with a U missed measured ones by 0.5 eV on average, and was about as often too wide as too narrow.", "r²SCAN+U can choose the wrong magnetic order, or give one to a crystal that really has none."], "caution": "Some of these results are doubtful; see the notes after them.", "structure": {"cell": {"a": 7.709, "b": 8.257, "c": 3.65}, "sites": [["Sr", "4e", 0.25, 0.25, 0], ["Mn", "2c", 0.5, 0, 0.5], ["Mn", "2d", 0, 0, 0.5], ["O", "2a", 0, 0, 0], ["O", "4h", 0.257, 0, 0.5], ["O", "4j", 0, 0.2732, 0.5]], "relaxed_in": "r²SCAN+U (U = 1.7 eV on Mn)", "starting_structure": "a calculated one from the Materials Project"}, "values": {"anisotropy_constant_MJ_per_m3": 0.51, "anisotropy_energy_meV_per_magnetic_atom": 0.19, "easy_axis": "b", "hard_axis": "a", "direction_is_clear_of_the_known_error": null, "orbital_moments_μB": {"spins along b": {"Mn1": -0.001, "Mn2": -0.021, "O3": 0.0}, "spins along c": {"Mn1": -0.014, "Mn2": 0.0, "O3": 0.002}}}, "ground_state": {"method": "r²SCAN+U", "program": "dft", "energy_above_hull_meV_per_atom": 66, "magnetic_order": "antiferromagnetic"}, "notes_on_the_results": {"notes": ["In the calculated order, spins are opposed in all of the Mn1–Mn1 pairs at 3.65 Å and in all of the Mn2–Mn2 pairs at 3.65 Å. An element's sites are numbered as they come in the structure. The real crystal's pattern can be another.", "These values may be far off, even in sign, since it is an insulator whose Mn has 4 of one spin's d orbitals, and none of the other's, over 80% full.", "Spin–orbit coupling is added to the collinear state by second variation. In r²SCAN the spin moments within atomic spheres are Mn1 ±3.03, Mn2 ±3.03, O3 ±0.07 μB. This calculation leaves out the U, so its moments and gap differ from the ground state's. Without spin–orbit coupling, and on a rough k-mesh, the gap is about 0.5 eV.", "The easiest direction comes out as b. Spins along c cost 0.185 meV per magnetic atom more, and along a, the hardest, 0.313. The barrier between the first two is K = 0.51 MJ/m³. In our tests on insulators semilocal functionals have missed by as much as this K, so which direction is easiest is in some doubt.", "In meV per magnetic atom, the energy along c less that along b is made of +0.124 from spin–orbit coupling in second variation and +0.061 from the dipolar fields between the atoms (without a sample's shape). Half the change in each element's spin–orbit energy is Sr −0.004, Mn +0.143, O −0.012. That splits what two elements cause together equally between them, and would add up to the first part if second order were exact.", "Orbital moments are means over a site's atoms, projected on orthogonalised (Löwdin) atomic orbitals, in second variation, and positive where parallel to the atom's spin.", "The dipolar part is summed over the spin density of the run without spin–orbit coupling. It leaves out each atom's field on itself, taking an atom to be all the points that lie nearest to it. With touching spheres as the atoms, it would be +0.049 meV per magnetic atom, in place of +0.061.", "In its projected form, r²SCAN sees the spin density only along the direction that is being tested, so a tilt of the spins away from that direction has no exchange field.", "The finest k-mesh has 512 points, with a smearing of 0.05 eV. The directions are compared by their free energies at that smearing. The PAW data and the cutoff, of 594 eV, are the defaults of the DFT code.", "The remaining notes are on the crystal's structure and ground state.", "The crystal lies 66 meV per atom above another structure of this formula, a measured one (COD 1001352) in space group Pbam."]}, "run_times": {"this_property": ["r²SCAN single point, 2 runs (18 atoms, spin-polarised): 30 s (45 k-points) and 34 s (4×4×4 k-mesh) on 4 vCPUs (Intel Xeon).", "NumPy and SciPy, dipolar sum over the spin density: 14 s on 4 vCPUs (Intel Xeon).", "r²SCAN single point with force-theorem magnetic anisotropy, continued from the converged state (18 atoms, 4×4×4 k-mesh, 8×8×8 k-mesh for the non-self-consistent bands, spin-polarised): 6.7 min on 4 vCPUs (Intel Xeon).", "Together these used 32 vCPU-minutes."]}}